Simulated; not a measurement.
{"formula": "RbGa3(SeO3)2F6", "space_group": "P6_3mc", "property": "spin–orbit splittings at the band edges", "method": {"name": "r²SCAN with spin–orbit coupling", "program": "dft", "known_error": "In our tests on 11 semiconductors with no atom heavier than tellurium, r²SCAN's split-off energies were typically 5% under the measured ones (in Carrier and Wei, arXiv:cond-mat/0403409), while its gaps are usually too narrow, and its spin splittings have had only one test against measurement (Sakano et al., arXiv:1205.3005)."}, "notes": ["The bands, and so the gap, were made self-consistent with spin–orbit coupling, with no atom moved.", "Coordinates of k are in the reciprocal axes of the conventional cell.", "The remaining notes are on the crystal's structure and ground state.", "The gap in r²SCAN is typically 20 to 30% too narrow, by our tests."], "structure": {"cell": {"a": 7.181, "c": 11.737}, "sites": [["Rb", "2b", "1/3", "2/3", 0.0051], ["Ga", "6c", 0.1662, 0.8338, 0.305], ["Se", "2a", 0, 0, 0.0891], ["Se", "2b", "1/3", "2/3", 0.5224], ["O", "6c", 0.1244, 0.8756, 0.1507], ["O", "6c", 0.2092, 0.7908, 0.4615], ["F", "6c", 0.1283, 0.8717, 0.8457], ["F", "6c", 0.46, 0.54, 0.2679]], "relaxed_in": "r²SCAN", "starting_structure": "a measured one from the Crystallography Open Database"}, "values": {"r²SCAN_gap_without_the_coupling_eV": 5.81, "r²SCAN_gap_with_the_coupling_eV": 5.8, "valence_top_at": "Γ", "conduction_bottom_at": "near k = (0.46, 0, 0.08)", "valence_spin_splitting_meV": 0, "valence_spin_splitting_coefficient_α_eV_Å": "under 0.05", "conduction_spin_splitting_meV": 11, "conduction_spin_splitting_coefficient_α_eV_Å": 0.14}, "ground_state": {"method": "r²SCAN", "program": "dft", "energy_above_hull_meV_per_atom": 0, "magnetic_order": "none"}, "notes_on_the_results": {"notes": ["Without the coupling, neither edge is a threefold level that lies clear of the other bands, so no split-off energy is given.", "Spins at the valence edge: the band's two branches lie within 1 meV of each other. Near Γ they have no splitting that is linear in k, or one with a coefficient under 0.05 eV Å.", "Spins at the conduction edge: the band's two branches lie 11 meV apart. The edge lies 0.061 Å⁻¹ from M, where time reversal makes them meet, and 3.9 meV lower than the band there. Near M they part by 2αk, with a linear coefficient α of 0.14 eV Å along [2 1 0] and next to nothing across it. The spins keep mostly to one axis, along [0 1 0]. Their component along it makes up 95% of their squared length, with each direction of k weighted by its splitting squared. The points that are equivalent to it, or nearly, have other axes, and over them all the share is 50%. Rashba's pattern makes up 71% of the spins' squared length, with the same weights."]}, "run_times": {"this_property": ["r²SCAN+SOC single point with band energies (36 atoms, 32 k-points, with a search for the band edges over many further k-points): 2.5 min on 16 vCPUs (AMD EPYC)."]}}